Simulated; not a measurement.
{"material": "amorphous Al₀.₅B₀.₅O₀.₃₃N₀.₇₈ on 4H-SiC", "family": "amorphous insulators on GaN and silicon carbide", "design": {"channel": "4H-SiC", "host": "B", "guest": "Al", "share": 0.5, "nitrogen": 0.7}, "what": "one periodic stack of amorphous Al₀.₅B₀.₅O₀.₃₃N₀.₇₈ and 4H-SiC(0001), with two interfaces", "formula": "Al32B32C120H24N56O24Si120", "method": "Quenched from the melt with the learned potential PET-MAD, and partly relaxed in r²SCAN with the channel's inner planes held. The barriers use this stack's line-up, HSE06 edges for the channel, and dielectric-dependent PBE0 edges for the vibrating glass. The channel is two mirrored halves, whose backs are capped with hydrogen and face each other across a gap.", "check_against_measurements": {"summary": "Barriers for holes were compared with 18 photoemission values from three groups, mostly of simple oxides on GaN. A change of insulator within one group's values was 0.63 eV off, against 1.03 eV for predicting no change, but among the metal oxides alone it was hardly better than predicting no change. Barriers for electrons failed the same check (1.6 eV off, no better than no change), and oxynitrides, the interface's own dipole and the other properties are unchecked.", "properties": {"barrier for holes": {"bar": "missed, with an error in a change of 0.63 eV, where 0.5 was allowed and predicting no change gives 1.03", "least_change_taken_as_resolved": "0.65 eV"}}, "failed": {"barrier for electrons": "an error in a change of 1.63 eV, against a bar of 0.50 and 1.60 for predicting no change"}}, "known_limit": "Against 12 measured cases on GaN and SiC, ten of this method's conduction edges were within about 0.8 eV, as often high as low. MgO's was about 3 eV too low, and that of an oxide of Al and Ti 1.5 eV too high. So a change in the barrier for electrons between insulators was no better than predicting none.", "caveats": ["By our own rule, a cell is partly crystallised if its cations' strongest Bragg peak is over half a perfect crystal's. Glassy ones have 0.15 to 0.4 of it, and some lie between.", "The hybrid's gaps of these glasses can miss those of real films by about 2 eV either way. Silica's is 9.9 eV against a measured 8.9 (Afanas'ev and Stesmans, 2000), and MgO's barriers on GaN are 2.3 eV for holes and 0.1 for electrons, against a measured 1.2 and 2.8 (Supardan and colleagues, 2019)."], "quench_ps": 13.8, "partly_crystallised": false, "strongest_bragg_peak_of_the_cations": 0.149, "barriers_ev": {"electrons": 1.251, "holes": 0.882}, "r2scan_gap_at_one_k_point_ev": 1.617, "largest_force_left_ev_angstrom": 0.065, "structure_from_learned_potential": {"lattice_angstrom": [[9.228, 5.328, 0.0], [-9.228, 5.328, 0.0], [0.0, 0.0, 46.605]], "sites_fractional": [["Si", 0.0019, 0.5036, 0.5891], ["Si", 0.1596, 0.8379, 0.5897], ["Si", 0.9933, 0.9973, 0.5862], ["Si", 0.1551, 0.3297, 0.5919], ["Si", 0.3355, 0.6827, 0.5912], ["Si", 0.3351, 0.1732, 0.5872], ["Si", 0.4947, 0.4969, 0.5871], ["Si", 0.6622, 0.8297, 0.5885], ["Si", 0.495, 0.0014, 0.5886], ["Si", 0.6681, 0.3306, 0.5872], ["Si", 0.8242, 0.6569, 0.5877], ["Si", 0.8303, 0.1722, 0.5854], ["C", 0.1651, 0.6727, 0.5755], ["C", 0.3276, 0.0016, 0.5752], ["C", 0.1651, 0.1689, 0.5758], ["C", 0.3264, 0.5016, 0.5777], ["C", 0.5009, 0.8383, 0.5749], ["C", 0.5015, 0.3351, 0.574], ["C", 0.662, 0.6633, 0.5742], ["C", 0.8281, 0.0004, 0.5746], ["C", 0.6613, 0.1643, 0.5731], ["C", 0.8325, 0.4968, 0.5748], ["C", 0.992, 0.8282, 0.5744], ["C", 0.0007, 0.3374, 0.5741], ["Si", 0.1667, 0.6681, 0.5348], ["Si", 0.3319, 0.9997, 0.5342], ["Si", 0.1668, 0.1677, 0.5344], ["Si", 0.3308, 0.5003, 0.5355], ["Si", 0.5001, 0.8343, 0.5344], ["Si", 0.5005, 0.3335, 0.5336], ["Si", 0.6659, 0.6662, 0.5339], ["Si", 0.8317, 0.9995, 0.534], ["Si", 0.6654, 0.1658, 0.5334], ["Si", 0.8334, 0.4992, 0.5341], ["Si", 0.9988, 0.8318, 0.534], ["Si", 0.0014, 0.335, 0.5341], ["C", 0.1667, 0.5, 0.5206], ["C", 0.3333, 0.8333, 0.5206], ["C", 0.1667, 1.0, 0.5206], ["C", 0.3333, 0.3333, 0.5206], ["C", 0.5, 0.6667, 0.5206], ["C", 0.5, 0.1667, 0.5206], ["C", 0.6667, 0.5, 0.5206], ["C", 0.8333, 0.8333, 0.5206], ["C", 0.6667, 1.0, 0.5206], ["C", 0.8333, 0.3333, 0.5206], ["C", 0.0, 0.6667, 0.5206], ["C", 0.0, 0.1667, 0.5206], ["Si", 0.1667, 0.5, 0.48], ["Si", 0.3333, 0.8333, 0.48], ["Si", 0.1667, 1.0, 0.48], ["Si", 0.3333, 0.3333, 0.48], ["Si", 0.5, 0.6667, 0.48], ["Si", 0.5, 0.1667, 0.48], ["Si", 0.6667, 0.5, 0.48], ["Si", 0.8333, 0.8333, 0.48], ["Si", 0.6667, 1.0, 0.48], ["Si", 0.8333, 0.3333, 0.48], ["Si", 0.0, 0.6667, 0.48], ["Si", 0.0, 0.1667, 0.48], ["C", 0.1667, 0.6667, 0.4664], ["C", 0.3333, 0.0, 0.4664], ["C", 0.1667, 0.1667, 0.4664], ["C", 0.3333, 0.5, 0.4664], ["C", 0.5, 0.8333, 0.4664], ["C", 0.5, 0.3333, 0.4664], ["C", 0.6667, 0.6667, 0.4664], ["C", 0.8333, 0.0, 0.4664], ["C", 0.6667, 0.1667, 0.4664], ["C", 0.8333, 0.5, 0.4664], ["C", 0.0, 0.8333, 0.4664], ["C", 0.0, 0.3333, 0.4664], ["Si", 0.1667, 0.6667, 0.4259], ["Si", 0.3333, 0.0, 0.4259], ["Si", 0.1667, 0.1667, 0.4259], ["Si", 0.3333, 0.5, 0.4259], ["Si", 0.5, 0.8333, 0.4259], ["Si", 0.5, 0.3333, 0.4259], ["Si", 0.6667, 0.6667, 0.4259], ["Si", 0.8333, 0.0, 0.4259], ["Si", 0.6667, 0.1667, 0.4259], ["Si", 0.8333, 0.5, 0.4259], ["Si", 0.0, 0.8333, 0.4259], ["Si", 0.0, 0.3333, 0.4259], ["C", 1.0, 0.5, 0.4125], ["C", 0.1667, 0.8333, 0.4125], ["C", 0.0, 0.0, 0.4125], ["C", 0.1667, 0.3333, 0.4125], ["C", 0.3333, 0.6667, 0.4125], ["C", 0.3333, 0.1667, 0.4125], ["C", 0.5, 0.5, 0.4125], ["C", 0.6667, 0.8333, 0.4125], ["C", 0.5, 1.0, 0.4125], ["C", 0.6667, 0.3333, 0.4125], ["C", 0.8333, 0.6667, 0.4125], ["C", 0.8333, 0.1667, 0.4125], ["Si", 1.0, 0.5, 0.3719], ["Si", 0.1667, 0.8333, 0.3719], ["Si", 0.0, 0.0, 0.3719], ["Si", 0.1667, 0.3333, 0.3719], ["Si", 0.3333, 0.6667, 0.3719], ["Si", 0.3333, 0.1667, 0.3719], ["Si", 0.5, 0.5, 0.3719], ["Si", 0.6667, 0.8333, 0.3719], ["Si", 0.5, 1.0, 0.3719], ["Si", 0.6667, 0.3333, 0.3719], ["Si", 0.8333, 0.6667, 0.3719], ["Si", 0.8333, 0.1667, 0.3719], ["C", 0.1667, 0.6667, 0.3584], ["C", 0.3333, 0.0, 0.3584], ["C", 0.1667, 0.1667, 0.3584], ["C", 0.3333, 0.5, 0.3584], ["C", 0.5, 0.8333, 0.3584], ["C", 0.5, 0.3333, 0.3584], ["C", 0.6667, 0.6667, 0.3584], ["C", 0.8333, 0.0, 0.3584], ["C", 0.6667, 0.1667, 0.3584], ["C", 0.8333, 0.5, 0.3584], ["C", 0.0, 0.8333, 0.3584], ["C", 0.0, 0.3333, 0.3584], ["H", 0.1667, 0.6667, 0.3354], ["H", 0.3333, 0.0, 0.3354], ["H", 0.1667, 0.1667, 0.3354], ["H", 0.3333, 0.5, 0.3354], ["H", 0.5, 0.8333, 0.3354], ["H", 0.5, 0.3333, 0.3354], ["H", 0.6667, 0.6667, 0.3354], ["H", 0.8333, 0.0, 0.3354], ["H", 0.6667, 0.1667, 0.3354], ["H", 0.8333, 0.5, 0.3354], ["H", 0.0, 0.8333, 0.3354], ["H", 0.0, 0.3333, 0.3354], ["Si", 0.0006, 0.5058, 0.0023], ["Si", 0.1751, 0.8401, 0.9988], ["Si", 0.0052, 0.0012, 0.9992], ["Si", 0.1711, 0.3426, 0.0037], ["Si", 0.3374, 0.6683, 0.9999], ["Si", 0.3415, 0.171, 0.9979], ["Si", 0.5055, 0.5025, 0.0009], ["Si", 0.6718, 0.8314, 0.0003], ["Si", 0.5082, 0.0045, 0.999], ["Si", 0.6827, 0.3343, 0.9981], ["Si", 0.8408, 0.6676, 0.0003], ["Si", 0.8379, 0.1614, 0.0035], ["C", 0.1714, 0.6715, 0.013], ["C", 0.34, 0.0045, 0.0126], ["C", 0.1723, 0.1709, 0.0122], ["C", 0.339, 0.5046, 0.015], ["C", 0.5047, 0.8352, 0.013], ["C", 0.5098, 0.3342, 0.0113], ["C", 0.6734, 0.6676, 0.0139], ["C", 0.8387, 0.9959, 0.0149], ["C", 0.6723, 0.1667, 0.0139], ["C", 0.8352, 0.5014, 0.0146], ["C", 0.008, 0.8371, 0.0129], ["C", 0.9999, 0.336, 0.0151], ["Si", 0.1677, 0.6682, 0.054], ["Si", 0.3345, 0.0008, 0.0535], ["Si", 0.1678, 0.1667, 0.0537], ["Si", 0.3346, 0.5014, 0.0548], ["Si", 0.5008, 0.8337, 0.0537], ["Si", 0.5021, 0.333, 0.0531], ["Si", 0.668, 0.6671, 0.0541], ["Si", 0.8341, 0.9984, 0.0547], ["Si", 0.6669, 0.1666, 0.0542], ["Si", 0.8327, 0.4998, 0.0545], ["Si", 0.0016, 0.8342, 0.0538], ["Si", 0.9994, 0.3339, 0.0551], ["C", 0.1667, 0.5, 0.0674], ["C", 0.3333, 0.8333, 0.0674], ["C", 0.1667, 1.0, 0.0674], ["C", 0.3333, 0.3333, 0.0674], ["C", 0.5, 0.6667, 0.0674], ["C", 0.5, 0.1667, 0.0674], ["C", 0.6667, 0.5, 0.0674], ["C", 0.8333, 0.8333, 0.0674], ["C", 0.6667, 1.0, 0.0674], ["C", 0.8333, 0.3333, 0.0674], ["C", 0.0, 0.6667, 0.0674], ["C", 0.0, 0.1667, 0.0674], ["Si", 0.1667, 0.5, 0.1081], ["Si", 0.3333, 0.8333, 0.1081], ["Si", 0.1667, 1.0, 0.1081], ["Si", 0.3333, 0.3333, 0.1081], ["Si", 0.5, 0.6667, 0.1081], ["Si", 0.5, 0.1667, 0.1081], ["Si", 0.6667, 0.5, 0.1081], ["Si", 0.8333, 0.8333, 0.1081], ["Si", 0.6667, 1.0, 0.1081], ["Si", 0.8333, 0.3333, 0.1081], ["Si", 0.0, 0.6667, 0.1081], ["Si", 0.0, 0.1667, 0.1081], ["C", 0.1667, 0.6667, 0.1216], ["C", 0.3333, 0.0, 0.1216], ["C", 0.1667, 0.1667, 0.1216], ["C", 0.3333, 0.5, 0.1216], ["C", 0.5, 0.8333, 0.1216], ["C", 0.5, 0.3333, 0.1216], ["C", 0.6667, 0.6667, 0.1216], ["C", 0.8333, 0.0, 0.1216], ["C", 0.6667, 0.1667, 0.1216], ["C", 0.8333, 0.5, 0.1216], ["C", 0.0, 0.8333, 0.1216], ["C", 0.0, 0.3333, 0.1216], ["Si", 0.1667, 0.6667, 0.1621], ["Si", 0.3333, 0.0, 0.1621], ["Si", 0.1667, 0.1667, 0.1621], ["Si", 0.3333, 0.5, 0.1621], ["Si", 0.5, 0.8333, 0.1621], ["Si", 0.5, 0.3333, 0.1621], ["Si", 0.6667, 0.6667, 0.1621], ["Si", 0.8333, 0.0, 0.1621], ["Si", 0.6667, 0.1667, 0.1621], ["Si", 0.8333, 0.5, 0.1621], ["Si", 0.0, 0.8333, 0.1621], ["Si", 0.0, 0.3333, 0.1621], ["C", 1.0, 0.5, 0.1755], ["C", 0.1667, 0.8333, 0.1755], ["C", 0.0, 0.0, 0.1755], ["C", 0.1667, 0.3333, 0.1755], ["C", 0.3333, 0.6667, 0.1755], ["C", 0.3333, 0.1667, 0.1755], ["C", 0.5, 0.5, 0.1755], ["C", 0.6667, 0.8333, 0.1755], ["C", 0.5, 1.0, 0.1755], ["C", 0.6667, 0.3333, 0.1755], ["C", 0.8333, 0.6667, 0.1755], ["C", 0.8333, 0.1667, 0.1755], ["Si", 1.0, 0.5, 0.2161], ["Si", 0.1667, 0.8333, 0.2161], ["Si", 0.0, 0.0, 0.2161], ["Si", 0.1667, 0.3333, 0.2161], ["Si", 0.3333, 0.6667, 0.2161], ["Si", 0.3333, 0.1667, 0.2161], ["Si", 0.5, 0.5, 0.2161], ["Si", 0.6667, 0.8333, 0.2161], ["Si", 0.5, 1.0, 0.2161], ["Si", 0.6667, 0.3333, 0.2161], ["Si", 0.8333, 0.6667, 0.2161], ["Si", 0.8333, 0.1667, 0.2161], ["C", 0.1667, 0.6667, 0.2296], ["C", 0.3333, 0.0, 0.2296], ["C", 0.1667, 0.1667, 0.2296], ["C", 0.3333, 0.5, 0.2296], ["C", 0.5, 0.8333, 0.2296], ["C", 0.5, 0.3333, 0.2296], ["C", 0.6667, 0.6667, 0.2296], ["C", 0.8333, 0.0, 0.2296], ["C", 0.6667, 0.1667, 0.2296], ["C", 0.8333, 0.5, 0.2296], ["C", 0.0, 0.8333, 0.2296], ["C", 0.0, 0.3333, 0.2296], ["H", 0.1667, 0.6667, 0.2526], ["H", 0.3333, 0.0, 0.2526], ["H", 0.1667, 0.1667, 0.2526], ["H", 0.3333, 0.5, 0.2526], ["H", 0.5, 0.8333, 0.2526], ["H", 0.5, 0.3333, 0.2526], ["H", 0.6667, 0.6667, 0.2526], ["H", 0.8333, 0.0, 0.2526], ["H", 0.6667, 0.1667, 0.2526], ["H", 0.8333, 0.5, 0.2526], ["H", 0.0, 0.8333, 0.2526], ["H", 0.0, 0.3333, 0.2526], ["Al", 0.7451, 0.4092, 0.8936], ["N", 0.9003, 0.5597, 0.9183], ["B", 0.8747, 0.8245, 0.7683], ["N", 0.559, 0.0783, 0.7537], ["B", 0.4147, 0.659, 0.8283], ["Al", 0.1613, 0.675, 0.6386], ["N", 0.384, 0.8477, 0.9084], ["N", 0.3588, 0.0161, 0.8636], ["Al", 0.9145, 0.702, 0.8923], ["N", 0.8585, 0.6712, 0.9635], ["Al", 0.5851, 0.9833, 0.7263], ["O", 0.4549, 0.8148, 0.7155], ["Al", 0.8406, 0.8224, 0.947], ["O", 0.7033, 0.6103, 0.8247], ["O", 0.1303, 0.092, 0.6661], ["N", 0.2715, 0.3879, 0.7643], ["B", 0.6118, 0.8156, 0.6533], ["N", 0.724, 0.7168, 0.7661], ["O", 0.9118, 0.8725, 0.6715], ["N", 0.0047, 0.0018, 0.9608], ["Al", 0.489, 0.2326, 0.8685], ["B", 0.9591, 0.2, 0.6369], ["Al", 0.6954, 0.7412, 0.8039], ["Al", 0.5417, 0.2239, 0.9397], ["B", 0.0051, 0.7558, 0.7299], ["B", 0.6045, 0.8675, 0.8457], ["B", 0.0407, 0.2158, 0.8512], ["N", 0.7275, 0.0367, 0.9107], ["N", 0.3451, 0.1662, 0.9603], ["N", 0.9859, 0.5126, 0.9647], ["N", 0.1116, 0.2878, 0.6286], ["O", 0.0743, 0.6983, 0.8773], ["N", 0.1832, 0.971, 0.9033], ["N", 0.6059, 0.355, 0.8404], ["N", 0.3403, 0.7265, 0.6263], ["B", 0.5447, 0.6336, 0.6363], ["N", 0.595, 0.2136, 0.9], ["O", 0.1918, 0.5575, 0.9103], ["Al", 0.2436, 0.8518, 0.8868], ["O", 0.7335, 0.2024, 0.6659], ["B", 0.7458, 0.2347, 0.6371], ["N", 0.8401, 0.2017, 0.6215], ["N", 0.4797, 0.0301, 0.6253], ["N", 0.5189, 0.1136, 0.8187], ["N", 0.3227, 0.5382, 0.7155], ["B", 0.4271, 0.3512, 0.641], ["Al", 0.5019, 0.6548, 0.9474], ["N", 0.73, 0.5592, 0.8749], ["N", 0.7594, 0.0893, 0.7082], ["B", 0.2931, 0.4444, 0.7901], ["B", 0.7505, 0.5647, 0.6484], ["Al", 0.659, 0.2751, 0.7514], ["N", 0.4755, 0.6501, 0.7517], ["O", 0.6143, 0.936, 0.665], ["N", 0.8212, 0.6445, 0.6252], ["O", 0.1182, 0.3519, 0.6899], ["N", 0.3302, 0.6647, 0.9621], ["B", 0.1742, 0.4756, 0.7044], ["O", 0.4736, 0.3396, 0.9248], ["B", 0.4219, 0.6852, 0.7258], ["B", 0.9736, 0.0173, 0.6673], ["N", 0.2012, 0.2377, 0.9276], ["Al", 0.4448, 0.0603, 0.783], ["N", 0.2715, 0.0868, 0.7214], ["N", 0.9916, 0.8537, 0.7494], ["O", 0.8443, 0.1343, 0.9686], ["B", 0.2501, 0.9654, 0.7043], ["N", 0.902, 0.5979, 0.7295], ["B", 0.3475, 0.5036, 0.7453], ["Al", 0.1883, 0.2833, 0.6646], ["Al", 0.5569, 0.014, 0.8938], ["O", 0.6222, 0.3186, 0.7863], ["O", 0.4947, 0.5128, 0.9669], ["Al", 0.8279, 0.9624, 0.8895], ["O", 0.6982, 0.8404, 0.8641], ["N", 0.0033, 0.1418, 0.8257], ["N", 0.0938, 0.5515, 0.7116], ["Al", 0.4193, 0.8885, 0.6538], ["B", 0.3437, 0.271, 0.9379], ["N", 0.5183, 0.0064, 0.9614], ["B", 0.612, 0.6544, 0.7464], ["B", 0.9531, 0.0263, 0.8101], ["N", 0.954, 0.3249, 0.9316], ["N", 0.533, 0.6729, 0.6654], ["O", 0.2686, 0.0152, 0.7829], ["O", 0.1963, 0.858, 0.9621], ["B", 0.5888, 0.2696, 0.8144], ["O", 0.2342, 0.7214, 0.6743], ["N", 0.6571, 0.2959, 0.6248], ["O", 0.9789, 0.9771, 0.6204], ["B", 0.8236, 0.2231, 0.7195], ["Al", 0.2475, 0.0276, 0.6485], ["Al", 0.6582, 0.6798, 0.8884], ["O", 0.5883, 0.3263, 0.7205], ["N", 0.1586, 0.3595, 0.8598], ["Al", 0.3517, 0.8429, 0.9473], ["Al", 0.8721, 0.2226, 0.8981], ["Al", 0.52, 0.5319, 0.6868], ["O", 0.6188, 0.5894, 0.7205], ["N", 0.6743, 0.8271, 0.9623], ["Al", 0.1819, 0.2593, 0.8896], ["N", 0.1398, 0.8117, 0.712], ["B", 0.6816, 0.5116, 0.8443], ["Al", 0.9543, 0.823, 0.6381], ["Al", 0.4231, 0.209, 0.6987], ["N", 0.8891, 0.9003, 0.7961], ["O", 0.1508, 0.3594, 0.9692], ["N", 0.6944, 0.5191, 0.6739], ["N", 0.5555, 0.9608, 0.8558], ["B", 0.5106, 0.1764, 0.6273], ["N", 0.7187, 0.3204, 0.9609], ["B", 0.1589, 0.6979, 0.6995], ["N", 0.5046, 0.6414, 0.9094], ["O", 0.0138, 0.5214, 0.6242], ["Al", 0.0293, 0.527, 0.8948], ["N", 0.355, 0.0145, 0.6793], ["O", 0.8819, 0.3733, 0.8782], ["N", 0.3162, 0.5127, 0.8154], ["O", 0.3074, 0.2059, 0.8748], ["N", 0.9072, 0.1074, 0.663], ["N", 0.4897, 0.4864, 0.625], ["N", 0.3352, 0.6339, 0.8557], ["Al", 0.1721, 0.0209, 0.9411], ["Al", 0.1745, 0.0058, 0.7532], ["N", 0.554, 0.7719, 0.821], ["B", 0.4741, 0.0225, 0.843], ["N", 0.8416, 0.814, 0.9072], ["Al", 0.1476, 0.5001, 0.9469], ["Al", 0.7295, 0.5121, 0.7112], ["Al", 0.0297, 0.1979, 0.9486], ["B", 0.8687, 0.3666, 0.9513], ["B", 0.7683, 0.0932, 0.6748], ["B", 0.9125, 0.5898, 0.949], ["B", 0.2668, 0.0613, 0.8802], ["Al", 0.3702, 0.6731, 0.894], ["N", 0.6386, 0.7825, 0.6243], ["B", 0.9552, 0.499, 0.7251], ["N", 0.1402, 0.8449, 0.6292], ["N", 0.3796, 0.2014, 0.6268], ["N", 0.9779, 0.1429, 0.8804], ["N", 0.3923, 0.3427, 0.6721], ["Al", 0.6846, 0.0017, 0.949], ["N", 0.8534, 0.3446, 0.7335], ["B", 0.2532, 0.4861, 0.8447]]}, "structure_after_r2scan": {"lattice_angstrom": [[9.228, 5.328, 0.0], [-9.228, 5.328, 0.0], [0.0, 0.0, 46.605]], "sites_fractional": [["Si", 0.0018, 0.5027, 0.5885], ["Si", 0.1601, 0.8377, 0.5895], ["Si", 0.9929, 0.9971, 0.5861], ["Si", 0.1577, 0.33, 0.5909], ["Si", 0.3338, 0.6812, 0.591], ["Si", 0.3366, 0.1722, 0.587], ["Si", 0.4958, 0.4964, 0.587], ["Si", 0.6593, 0.828, 0.5893], ["Si", 0.4954, 0.9999, 0.5886], ["Si", 0.6694, 0.33, 0.5874], ["Si", 0.8258, 0.6582, 0.5875], ["Si", 0.8318, 0.1711, 0.5854], ["C", 0.1644, 0.6716, 0.575], ["C", 0.3285, 0.0008, 0.575], ["C", 0.1659, 0.1676, 0.5755], ["C", 0.3282, 0.5018, 0.5774], ["C", 0.5001, 0.837, 0.5747], ["C", 0.5026, 0.3342, 0.5739], ["C", 0.6628, 0.6638, 0.5744], ["C", 0.8272, 0.9989, 0.5745], ["C", 0.6624, 0.164, 0.5732], ["C", 0.8325, 0.497, 0.5747], ["C", 0.9929, 0.829, 0.5742], ["C", 0.0013, 0.3369, 0.5738], ["Si", 0.1664, 0.6678, 0.5346], ["Si", 0.3318, 0.9993, 0.5342], ["Si", 0.1671, 0.1673, 0.5344], ["Si", 0.3313, 0.5005, 0.5354], ["Si", 0.5002, 0.8343, 0.5344], ["Si", 0.5008, 0.3335, 0.5336], ["Si", 0.666, 0.6664, 0.534], ["Si", 0.8311, 0.999, 0.534], ["Si", 0.6656, 0.1656, 0.5335], ["Si", 0.8332, 0.4991, 0.534], ["Si", 0.9989, 0.8317, 0.5339], ["Si", 0.0015, 0.3349, 0.5339], ["C", 0.1667, 0.5, 0.5206], ["C", 0.3333, 0.8333, 0.5206], ["C", 0.1667, 1.0, 0.5206], ["C", 0.3333, 0.3333, 0.5206], ["C", 0.5, 0.6667, 0.5206], ["C", 0.5, 0.1667, 0.5206], ["C", 0.6667, 0.5, 0.5206], ["C", 0.8333, 0.8333, 0.5206], ["C", 0.6667, 1.0, 0.5206], ["C", 0.8333, 0.3333, 0.5206], ["C", 0.0, 0.6667, 0.5206], ["C", 0.0, 0.1667, 0.5206], ["Si", 0.1667, 0.5, 0.48], ["Si", 0.3333, 0.8333, 0.48], ["Si", 0.1667, 1.0, 0.48], ["Si", 0.3333, 0.3333, 0.48], ["Si", 0.5, 0.6667, 0.48], ["Si", 0.5, 0.1667, 0.48], ["Si", 0.6667, 0.5, 0.48], ["Si", 0.8333, 0.8333, 0.48], ["Si", 0.6667, 1.0, 0.48], ["Si", 0.8333, 0.3333, 0.48], ["Si", 0.0, 0.6667, 0.48], ["Si", 0.0, 0.1667, 0.48], ["C", 0.1667, 0.6667, 0.4664], ["C", 0.3333, 0.0, 0.4664], ["C", 0.1667, 0.1667, 0.4664], ["C", 0.3333, 0.5, 0.4664], ["C", 0.5, 0.8333, 0.4664], ["C", 0.5, 0.3333, 0.4664], ["C", 0.6667, 0.6667, 0.4664], ["C", 0.8333, 0.0, 0.4664], ["C", 0.6667, 0.1667, 0.4664], ["C", 0.8333, 0.5, 0.4664], ["C", 0.0, 0.8333, 0.4664], ["C", 0.0, 0.3333, 0.4664], ["Si", 0.1667, 0.6667, 0.4259], ["Si", 0.3333, 0.0, 0.4259], ["Si", 0.1667, 0.1667, 0.4259], ["Si", 0.3333, 0.5, 0.4259], ["Si", 0.5, 0.8333, 0.4259], ["Si", 0.5, 0.3333, 0.4259], ["Si", 0.6667, 0.6667, 0.4259], ["Si", 0.8333, 0.0, 0.4259], ["Si", 0.6667, 0.1667, 0.4259], ["Si", 0.8333, 0.5, 0.4259], ["Si", 0.0, 0.8333, 0.4259], ["Si", 0.0, 0.3333, 0.4259], ["C", 1.0, 0.5, 0.4125], ["C", 0.1667, 0.8333, 0.4125], ["C", 0.0, 0.0, 0.4125], ["C", 0.1667, 0.3333, 0.4125], ["C", 0.3333, 0.6667, 0.4125], ["C", 0.3333, 0.1667, 0.4125], ["C", 0.5, 0.5, 0.4125], ["C", 0.6667, 0.8333, 0.4125], ["C", 0.5, 1.0, 0.4125], ["C", 0.6667, 0.3333, 0.4125], ["C", 0.8333, 0.6667, 0.4125], ["C", 0.8333, 0.1667, 0.4125], ["Si", 1.0, 0.5, 0.3719], ["Si", 0.1667, 0.8333, 0.3719], ["Si", 0.0, 0.0, 0.3719], ["Si", 0.1667, 0.3333, 0.3719], ["Si", 0.3333, 0.6667, 0.3719], ["Si", 0.3333, 0.1667, 0.3719], ["Si", 0.5, 0.5, 0.3719], ["Si", 0.6667, 0.8333, 0.3719], ["Si", 0.5, 1.0, 0.3719], ["Si", 0.6667, 0.3333, 0.3719], ["Si", 0.8333, 0.6667, 0.3719], ["Si", 0.8333, 0.1667, 0.3719], ["C", 0.1667, 0.6667, 0.3584], ["C", 0.3333, 0.0, 0.3584], ["C", 0.1667, 0.1667, 0.3584], ["C", 0.3333, 0.5, 0.3584], ["C", 0.5, 0.8333, 0.3584], ["C", 0.5, 0.3333, 0.3584], ["C", 0.6667, 0.6667, 0.3584], ["C", 0.8333, 0.0, 0.3584], ["C", 0.6667, 0.1667, 0.3584], ["C", 0.8333, 0.5, 0.3584], ["C", 0.0, 0.8333, 0.3584], ["C", 0.0, 0.3333, 0.3584], ["H", 0.1667, 0.6667, 0.3354], ["H", 0.3333, 0.0, 0.3354], ["H", 0.1667, 0.1667, 0.3354], ["H", 0.3333, 0.5, 0.3354], ["H", 0.5, 0.8333, 0.3354], ["H", 0.5, 0.3333, 0.3354], ["H", 0.6667, 0.6667, 0.3354], ["H", 0.8333, 0.0, 0.3354], ["H", 0.6667, 0.1667, 0.3354], ["H", 0.8333, 0.5, 0.3354], ["H", 0.0, 0.8333, 0.3354], ["H", 0.0, 0.3333, 0.3354], ["Si", 0.9978, 0.503, 0.0019], ["Si", 0.1721, 0.8371, 0.9986], ["Si", 0.0018, 0.9985, 0.9988], ["Si", 0.1684, 0.3395, 0.0031], ["Si", 0.3342, 0.6653, 0.9996], ["Si", 0.3381, 0.168, 0.9976], ["Si", 0.5024, 0.4997, 0.0005], ["Si", 0.6685, 0.8286, 0.9999], ["Si", 0.5049, 0.0019, 0.9986], ["Si", 0.6797, 0.3319, 0.9977], ["Si", 0.838, 0.6647, 1.0], ["Si", 0.8349, 0.159, 0.0031], ["C", 0.1688, 0.6688, 0.0129], ["C", 0.3373, 0.002, 0.0124], ["C", 0.1695, 0.1686, 0.012], ["C", 0.3362, 0.5017, 0.0147], ["C", 0.502, 0.8328, 0.0127], ["C", 0.5069, 0.3322, 0.0111], ["C", 0.6707, 0.6652, 0.0136], ["C", 0.8358, 0.9938, 0.0146], ["C", 0.6696, 0.1645, 0.0137], ["C", 0.833, 0.499, 0.0145], ["C", 0.0052, 0.8347, 0.0127], ["C", 0.9978, 0.3335, 0.0147], ["Si", 0.1672, 0.6676, 0.0539], ["Si", 0.3341, 0.0004, 0.0534], ["Si", 0.1672, 0.1664, 0.0536], ["Si", 0.334, 0.5009, 0.0546], ["Si", 0.5003, 0.8332, 0.0536], ["Si", 0.5017, 0.3327, 0.053], ["Si", 0.6676, 0.6666, 0.054], ["Si", 0.8336, 0.9979, 0.0545], ["Si", 0.6664, 0.1661, 0.0541], ["Si", 0.8322, 0.4993, 0.0544], ["Si", 0.0012, 0.8339, 0.0536], ["Si", 0.9989, 0.3334, 0.0549], ["C", 0.1667, 0.5, 0.0674], ["C", 0.3333, 0.8333, 0.0674], ["C", 0.1667, 1.0, 0.0674], ["C", 0.3333, 0.3333, 0.0674], ["C", 0.5, 0.6667, 0.0674], ["C", 0.5, 0.1667, 0.0674], ["C", 0.6667, 0.5, 0.0674], ["C", 0.8333, 0.8333, 0.0674], ["C", 0.6667, 1.0, 0.0674], ["C", 0.8333, 0.3333, 0.0674], ["C", 0.0, 0.6667, 0.0674], ["C", 0.0, 0.1667, 0.0674], ["Si", 0.1667, 0.5, 0.1081], ["Si", 0.3333, 0.8333, 0.1081], ["Si", 0.1667, 1.0, 0.1081], ["Si", 0.3333, 0.3333, 0.1081], ["Si", 0.5, 0.6667, 0.1081], ["Si", 0.5, 0.1667, 0.1081], ["Si", 0.6667, 0.5, 0.1081], ["Si", 0.8333, 0.8333, 0.1081], ["Si", 0.6667, 1.0, 0.1081], ["Si", 0.8333, 0.3333, 0.1081], ["Si", 0.0, 0.6667, 0.1081], ["Si", 0.0, 0.1667, 0.1081], ["C", 0.1667, 0.6667, 0.1216], ["C", 0.3333, 0.0, 0.1216], ["C", 0.1667, 0.1667, 0.1216], ["C", 0.3333, 0.5, 0.1216], ["C", 0.5, 0.8333, 0.1216], ["C", 0.5, 0.3333, 0.1216], ["C", 0.6667, 0.6667, 0.1216], ["C", 0.8333, 0.0, 0.1216], ["C", 0.6667, 0.1667, 0.1216], ["C", 0.8333, 0.5, 0.1216], ["C", 0.0, 0.8333, 0.1216], ["C", 0.0, 0.3333, 0.1216], ["Si", 0.1667, 0.6667, 0.1621], ["Si", 0.3333, 0.0, 0.1621], ["Si", 0.1667, 0.1667, 0.1621], ["Si", 0.3333, 0.5, 0.1621], ["Si", 0.5, 0.8333, 0.1621], ["Si", 0.5, 0.3333, 0.1621], ["Si", 0.6667, 0.6667, 0.1621], ["Si", 0.8333, 0.0, 0.1621], ["Si", 0.6667, 0.1667, 0.1621], ["Si", 0.8333, 0.5, 0.1621], ["Si", 0.0, 0.8333, 0.1621], ["Si", 0.0, 0.3333, 0.1621], ["C", 1.0, 0.5, 0.1755], ["C", 0.1667, 0.8333, 0.1755], ["C", 0.0, 0.0, 0.1755], ["C", 0.1667, 0.3333, 0.1755], ["C", 0.3333, 0.6667, 0.1755], ["C", 0.3333, 0.1667, 0.1755], ["C", 0.5, 0.5, 0.1755], ["C", 0.6667, 0.8333, 0.1755], ["C", 0.5, 1.0, 0.1755], ["C", 0.6667, 0.3333, 0.1755], ["C", 0.8333, 0.6667, 0.1755], ["C", 0.8333, 0.1667, 0.1755], ["Si", 1.0, 0.5, 0.2161], ["Si", 0.1667, 0.8333, 0.2161], ["Si", 0.0, 0.0, 0.2161], ["Si", 0.1667, 0.3333, 0.2161], ["Si", 0.3333, 0.6667, 0.2161], ["Si", 0.3333, 0.1667, 0.2161], ["Si", 0.5, 0.5, 0.2161], ["Si", 0.6667, 0.8333, 0.2161], ["Si", 0.5, 1.0, 0.2161], ["Si", 0.6667, 0.3333, 0.2161], ["Si", 0.8333, 0.6667, 0.2161], ["Si", 0.8333, 0.1667, 0.2161], ["C", 0.1667, 0.6667, 0.2296], ["C", 0.3333, 0.0, 0.2296], ["C", 0.1667, 0.1667, 0.2296], ["C", 0.3333, 0.5, 0.2296], ["C", 0.5, 0.8333, 0.2296], ["C", 0.5, 0.3333, 0.2296], ["C", 0.6667, 0.6667, 0.2296], ["C", 0.8333, 0.0, 0.2296], ["C", 0.6667, 0.1667, 0.2296], ["C", 0.8333, 0.5, 0.2296], ["C", 0.0, 0.8333, 0.2296], ["C", 0.0, 0.3333, 0.2296], ["H", 0.1667, 0.6667, 0.2526], ["H", 0.3333, 0.0, 0.2526], ["H", 0.1667, 0.1667, 0.2526], ["H", 0.3333, 0.5, 0.2526], ["H", 0.5, 0.8333, 0.2526], ["H", 0.5, 0.3333, 0.2526], ["H", 0.6667, 0.6667, 0.2526], ["H", 0.8333, 0.0, 0.2526], ["H", 0.6667, 0.1667, 0.2526], ["H", 0.8333, 0.5, 0.2526], ["H", 0.0, 0.8333, 0.2526], ["H", 0.0, 0.3333, 0.2526], ["Al", 0.734, 0.3983, 0.8934], ["N", 0.8892, 0.5499, 0.918], ["B", 0.8759, 0.824, 0.769], ["N", 0.5624, 0.0729, 0.7498], ["B", 0.4039, 0.6451, 0.8279], ["Al", 0.1558, 0.6713, 0.6387], ["N", 0.3754, 0.8412, 0.9081], ["N", 0.3478, 0.0066, 0.8626], ["Al", 0.9029, 0.6902, 0.8918], ["N", 0.8529, 0.6664, 0.963], ["Al", 0.5908, 0.974, 0.7226], ["O", 0.4721, 0.7927, 0.7227], ["Al", 0.8345, 0.8165, 0.9465], ["O", 0.6896, 0.5957, 0.8238], ["O", 0.1395, 0.0996, 0.6651], ["N", 0.255, 0.3474, 0.7672], ["B", 0.5866, 0.8037, 0.6549], ["N", 0.7281, 0.7103, 0.7664], ["O", 0.9207, 0.8813, 0.6719], ["N", 0.9983, 0.9979, 0.9603], ["Al", 0.4786, 0.2202, 0.8678], ["B", 0.9683, 0.205, 0.6363], ["Al", 0.6872, 0.7317, 0.8036], ["Al", 0.5345, 0.2148, 0.9395], ["B", 0.009, 0.7604, 0.7313], ["B", 0.5925, 0.8528, 0.8455], ["B", 0.029, 0.2094, 0.8513], ["N", 0.7197, 0.0288, 0.9102], ["N", 0.341, 0.1609, 0.9599], ["N", 0.9807, 0.5073, 0.9642], ["N", 0.1188, 0.2915, 0.6277], ["O", 0.0634, 0.6895, 0.8769], ["N", 0.1748, 0.9642, 0.9027], ["N", 0.5942, 0.3411, 0.8395], ["N", 0.3334, 0.7259, 0.6256], ["B", 0.5454, 0.63, 0.6367], ["N", 0.584, 0.2023, 0.8995], ["O", 0.1832, 0.5532, 0.9103], ["Al", 0.2334, 0.8434, 0.8864], ["O", 0.7559, 0.2178, 0.667], ["B", 0.7549, 0.237, 0.6375], ["N", 0.8443, 0.1994, 0.6215], ["N", 0.4802, 0.0288, 0.6251], ["N", 0.5152, 0.0987, 0.818], ["N", 0.3058, 0.5195, 0.7219], ["B", 0.433, 0.3502, 0.6407], ["Al", 0.4956, 0.6501, 0.947], ["N", 0.7182, 0.5468, 0.8742], ["N", 0.7808, 0.0989, 0.7093], ["B", 0.2785, 0.4136, 0.7921], ["B", 0.7603, 0.5671, 0.6483], ["Al", 0.6574, 0.2692, 0.75], ["N", 0.469, 0.6048, 0.7569], ["O", 0.5749, 0.9115, 0.6679], ["N", 0.8248, 0.6493, 0.625], ["O", 0.1286, 0.3688, 0.6872], ["N", 0.3262, 0.6612, 0.9618], ["B", 0.1738, 0.4758, 0.7063], ["O", 0.4692, 0.3338, 0.9243], ["B", 0.4194, 0.659, 0.7327], ["B", 0.986, 0.026, 0.6682], ["N", 0.1953, 0.2284, 0.927], ["Al", 0.4545, 0.0632, 0.7805], ["N", 0.2688, 0.0882, 0.7208], ["N", 0.9955, 0.8616, 0.75], ["O", 0.8385, 0.1308, 0.9682], ["B", 0.2481, 0.9653, 0.7047], ["N", 0.9061, 0.602, 0.7316], ["B", 0.3349, 0.4682, 0.7489], ["Al", 0.1982, 0.2922, 0.664], ["Al", 0.548, 0.0044, 0.8935], ["O", 0.5994, 0.2927, 0.7848], ["O", 0.4911, 0.5096, 0.9665], ["Al", 0.8172, 0.9513, 0.889], ["O", 0.689, 0.8279, 0.8636], ["N", 0.9894, 0.1449, 0.8248], ["N", 0.0936, 0.5533, 0.7124], ["Al", 0.4071, 0.8855, 0.6539], ["B", 0.3398, 0.2668, 0.9375], ["N", 0.5132, 0.0028, 0.9609], ["B", 0.6112, 0.6332, 0.7485], ["B", 0.9406, 0.0243, 0.8104], ["N", 0.9484, 0.3187, 0.931], ["N", 0.5241, 0.6588, 0.6657], ["O", 0.2777, 0.0175, 0.7817], ["O", 0.1916, 0.8518, 0.9621], ["B", 0.5756, 0.2523, 0.8141], ["O", 0.2289, 0.7194, 0.6742], ["N", 0.6615, 0.293, 0.6252], ["O", 0.9754, 0.9779, 0.6202], ["B", 0.8335, 0.2254, 0.7235], ["Al", 0.252, 0.0297, 0.6483], ["Al", 0.6477, 0.6687, 0.888], ["O", 0.5922, 0.3248, 0.7193], ["N", 0.1458, 0.3523, 0.8607], ["Al", 0.3454, 0.8384, 0.9471], ["Al", 0.866, 0.2142, 0.8977], ["Al", 0.5364, 0.5293, 0.686], ["O", 0.6212, 0.5846, 0.7207], ["N", 0.6689, 0.823, 0.9618], ["Al", 0.1725, 0.249, 0.8891], ["N", 0.1393, 0.8124, 0.7123], ["B", 0.6685, 0.4979, 0.8435], ["Al", 0.956, 0.8279, 0.6386], ["Al", 0.4236, 0.2063, 0.6988], ["N", 0.8813, 0.8965, 0.797], ["O", 0.1478, 0.3554, 0.9684], ["N", 0.7103, 0.5242, 0.6743], ["N", 0.5439, 0.9463, 0.8557], ["B", 0.5141, 0.1744, 0.6277], ["N", 0.7142, 0.3163, 0.9604], ["B", 0.1566, 0.6979, 0.7], ["N", 0.4946, 0.6333, 0.909], ["O", 0.0112, 0.5192, 0.6236], ["Al", 0.0198, 0.5178, 0.8945], ["N", 0.3535, 0.0128, 0.6793], ["O", 0.8712, 0.363, 0.8782], ["N", 0.303, 0.4963, 0.816], ["O", 0.2985, 0.1983, 0.8739], ["N", 0.9232, 0.1197, 0.6637], ["N", 0.4945, 0.4846, 0.6246], ["N", 0.3241, 0.6252, 0.8552], ["Al", 0.1659, 0.0215, 0.94], ["Al", 0.1775, 0.018, 0.7539], ["N", 0.5425, 0.7596, 0.8205], ["B", 0.4652, 0.0089, 0.8423], ["N", 0.8313, 0.8029, 0.9068], ["Al", 0.1425, 0.4966, 0.9467], ["Al", 0.7375, 0.5125, 0.7122], ["Al", 0.0238, 0.1935, 0.9481], ["B", 0.8641, 0.3601, 0.951], ["B", 0.8144, 0.1363, 0.6783], ["B", 0.9036, 0.5823, 0.9486], ["B", 0.2574, 0.0532, 0.8795], ["Al", 0.3605, 0.6659, 0.8935], ["N", 0.6294, 0.7803, 0.6254], ["B", 0.96, 0.5035, 0.7274], ["N", 0.1404, 0.8467, 0.6288], ["N", 0.3841, 0.2019, 0.6263], ["N", 0.9682, 0.1306, 0.88], ["N", 0.4016, 0.3421, 0.6718], ["Al", 0.6792, 0.9973, 0.9487], ["N", 0.858, 0.3486, 0.736], ["B", 0.2414, 0.4767, 0.845]]}, "definitions": "The barrier for holes is the channel's valence edge less the insulator's, and that for electrons is the insulator's conduction edge less the channel's. By our own rule, the glass's valence edge passes over one filled level for every 20 anions, which in oxides usually puts it 0.2 to 0.7 eV under the highest, and with nitrogen can put it further. Its conduction edge passes over up to as many empty levels that are spread over fewer than ten atoms.", "run_times": ["r²SCAN and HSE06 on the channel's crystal (8 atoms): 8 s on 16 vCPUs (Intel Xeon).", "melt, quench and vibrations of the glass with PET-MAD, 6 runs (139 atoms): 1,760 to 4,435 s each on 4 vCPUs (AMD EPYC, Intel Xeon).", "r²SCAN relaxation of the glass in the DFT code, 6 runs (139 atoms): 171 to 433 s each on 16 vCPUs (AMD EPYC, Intel Xeon).", "levels of the glass in the DFT code, once with HSE06 and twice with dielectric-dependent PBE0, 6 runs (139 atoms): 123 to 656 s each on 16 vCPUs (AMD EPYC, Intel Xeon).", "melt and quench of the insulator on the channel with PET-MAD, 10 runs (312 atoms): 1,480 to 2,360 s each on 16 vCPUs (AMD EPYC).", "r²SCAN relaxation of the stack in the DFT code, 10 runs (408 atoms): 202 to 533 s each on 16 vCPUs (AMD EPYC, Intel Xeon)."]}